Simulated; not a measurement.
{"material": "amorphous Ga₀.₆Ti₀.₄O₁.₄₆N₀.₁₆ on 4H-SiC", "family": "amorphous insulators on GaN and silicon carbide", "design": {"channel": "4H-SiC", "host": "Ga", "guest": "Ti", "share": 0.4, "nitrogen": 0.1}, "what": "one cell of amorphous Ga₀.₆Ti₀.₄O₁.₄₆N₀.₁₆", "formula": "Ga27Ti18N7O66", "method": "Quenched from the melt with the learned potential PET-MAD, which also gave the vibrations, and relaxed with its cell in r²SCAN (our DFT code). The gap with vibrations is from one snapshot, so its difference from the gap at rest is noisy. A gap is at Γ. It passes over one filled level for every 20 anions, and up to as many empty ones that are spread over fewer than ten atoms. The optical permittivity is from r²SCAN in VASP.", "check_against_measurements": {"summary": "Barriers for holes were compared with 18 photoemission values from three groups, mostly of simple oxides on GaN. A change of insulator within one group's values was 0.63 eV off, against 1.03 eV for predicting no change, but among the metal oxides alone it was hardly better than predicting no change. Barriers for electrons failed the same check (1.6 eV off, no better than no change), and oxynitrides, the interface's own dipole and the other properties are unchecked.", "properties": {"barrier for holes": {"bar": "missed, with an error in a change of 0.63 eV, where 0.5 was allowed and predicting no change gives 1.03", "least_change_taken_as_resolved": "0.65 eV"}}, "failed": {"barrier for electrons": "an error in a change of 1.63 eV, against a bar of 0.50 and 1.60 for predicting no change"}}, "known_limit": "Against 12 measured cases on GaN and SiC, ten of this method's conduction edges were within about 0.8 eV, as often high as low. MgO's was about 3 eV too low, and that of an oxide of Al and Ti 1.5 eV too high. So a change in the barrier for electrons between insulators was no better than predicting none.", "caveats": ["By our own rule, a cell is partly crystallised if its cations' strongest Bragg peak is over half a perfect crystal's. Glassy ones have 0.15 to 0.4 of it, and some lie between.", "The hybrid's gaps of these glasses can miss those of real films by about 2 eV either way. Silica's is 9.9 eV against a measured 8.9 (Afanas'ev and Stesmans, 2000), and MgO's barriers on GaN are 2.3 eV for holes and 0.1 for electrons, against a measured 1.2 and 2.8 (Supardan and colleagues, 2019)."], "quench_ps": 15.0, "partly_crystallised": false, "density_g_cm3": 3.933, "optical_permittivity_zz": 3.76, "gap_ev": {"r2scan": 3.354, "hse06": 4.507, "dielectric_dependent_pbe0": 5.42, "dielectric_dependent_pbe0_with_vibrations": 5.086}, "cations": {"Ga": {"anions_around": 4.148, "median_bond_angstrom": 1.872}, "Ti": {"anions_around": 5.0, "median_bond_angstrom": 1.909}}, "largest_force_left_ev_angstrom": 0.055, "structure_from_learned_potential": {"lattice_angstrom": [[11.813, 0.0, 0.0], [0.0, 11.813, 0.0], [0.0, 0.0, 11.813]], "sites_fractional": [["O", 1.0, 0.835, 0.0854], ["Ga", 0.2108, 0.6035, 0.3667], ["Ti", 0.3953, 0.6052, 0.1711], ["Ga", 0.995, 0.8832, 0.6629], ["Ti", 0.341, 0.3931, 0.7819], ["O", 0.7185, 0.0536, 0.8543], ["O", 0.271, 0.666, 0.1109], ["O", 0.8357, 0.4237, 0.9447], ["O", 0.9613, 0.1005, 0.3841], ["Ti", 0.7364, 0.5775, 0.5426], ["O", 0.4944, 0.3548, 0.0214], ["Ga", 0.6179, 0.0184, 0.5518], ["O", 0.8245, 0.2338, 0.4854], ["N", 0.2827, 0.9761, 0.0695], ["Ti", 0.8419, 0.3518, 0.0794], ["Ga", 0.1244, 0.0711, 0.343], ["O", 0.6553, 0.5759, 0.9428], ["Ga", 0.3925, 0.2367, 0.9799], ["N", 0.7026, 0.1149, 0.2627], ["Ti", 0.7543, 0.8457, 0.43], ["O", 0.711, 0.2773, 0.7647], ["O", 0.8763, 0.853, 0.3061], ["O", 0.0894, 0.063, 0.1771], ["O", 0.502, 0.4456, 0.7993], ["O", 0.7577, 0.4654, 0.1505], ["O", 0.4568, 0.616, 0.0094], ["Ti", 0.7754, 0.5867, 0.0311], ["O", 0.0523, 0.386, 0.8241], ["Ti", 0.1662, 0.0623, 0.6424], ["N", 0.8978, 0.6301, 0.9273], ["O", 0.1032, 0.6017, 0.951], ["O", 0.3528, 0.6561, 0.3319], ["Ti", 0.1283, 0.954, 0.0491], ["O", 0.6514, 0.8657, 0.574], ["O", 0.9624, 0.7987, 0.7865], ["O", 0.9319, 0.196, 0.8797], ["O", 0.1249, 0.2462, 0.3003], ["O", 0.3224, 0.7332, 0.8627], ["Ga", 0.8006, 0.1201, 0.3762], ["Ti", 0.9643, 0.1545, 0.5309], ["O", 0.2978, 0.4926, 0.8831], ["O", 0.0957, 0.0496, 0.9328], ["Ti", 0.3217, 0.4087, 0.5227], ["Ga", 0.6541, 0.4671, 0.2718], ["Ga", 0.0905, 0.36, 0.4045], ["O", 0.7394, 0.2278, 0.0213], ["Ga", 0.6913, 0.9247, 0.9408], ["Ga", 0.5294, 0.4862, 0.9466], ["Ti", 0.5959, 0.3304, 0.6839], ["O", 0.9534, 0.4098, 0.346], ["O", 0.4555, 0.4605, 0.4508], ["O", 0.0852, 0.682, 0.3623], ["O", 0.3626, 0.2139, 0.1332], ["Ga", 0.477, 0.7332, 0.9019], ["O", 0.6026, 0.2631, 0.547], ["O", 0.4523, 0.2575, 0.7213], ["Ga", 0.4514, 0.3373, 0.1784], ["Ga", 0.8365, 0.7081, 0.8034], ["O", 0.1564, 0.9037, 0.6855], ["O", 0.7632, 0.6937, 0.4451], ["O", 0.1144, 0.9174, 0.3694], ["O", 0.3252, 0.0752, 0.6151], ["Ga", 0.3459, 0.0623, 0.1895], ["Ga", 0.2577, 0.6227, 0.9601], ["O", 0.7782, 0.7099, 0.1144], ["Ga", 0.529, 0.3171, 0.4234], ["Ga", 0.4109, 0.9754, 0.9745], ["N", 0.7748, 0.9586, 0.068], ["O", 0.2402, 0.3552, 0.656], ["O", 0.1357, 0.1169, 0.5046], ["O", 0.9911, 0.4107, 0.0782], ["Ti", 0.8643, 0.3889, 0.4639], ["O", 0.3676, 0.5078, 0.6451], ["Ti", 0.0112, 0.8147, 0.3866], ["O", 0.7565, 0.6692, 0.6769], ["Ga", 0.5075, 0.5699, 0.6641], ["Ga", 0.851, 0.8454, 0.1466], ["N", 0.5708, 0.3324, 0.2751], ["O", 0.5485, 0.0488, 0.6868], ["O", 0.3578, 0.4637, 0.1799], ["O", 0.1285, 0.2474, 0.0334], ["O", 0.5244, 0.6989, 0.7565], ["Ga", 0.0175, 0.7414, 0.9551], ["O", 0.8672, 0.5021, 0.5699], ["Ga", 0.3698, 0.1094, 0.4642], ["Ga", 0.5874, 0.0108, 0.2881], ["O", 0.9468, 0.8277, 0.5278], ["Ga", 0.6439, 0.7801, 0.6972], ["N", 0.0155, 0.31, 0.5463], ["Ga", 0.7694, 0.1045, 0.1239], ["O", 0.468, 0.1141, 0.9177], ["O", 0.4866, 0.0043, 0.1753], ["O", 0.5569, 0.6509, 0.5331], ["O", 0.5296, 0.8722, 0.9519], ["Ga", 0.09, 0.3323, 0.6823], ["O", 0.9016, 0.213, 0.1538], ["O", 0.1435, 0.836, 0.9339], ["Ti", 0.9941, 0.48, 0.9362], ["O", 0.1304, 0.1795, 0.7368], ["O", 0.5539, 0.5918, 0.2604], ["O", 0.9857, 0.0413, 0.641], ["O", 0.6336, 0.4753, 0.6343], ["Ti", 0.0843, 0.1953, 0.8942], ["O", 0.7191, 0.8138, 0.8341], ["O", 0.7264, 0.4636, 0.4128], ["Ga", 0.2386, 0.8586, 0.8143], ["O", 0.2897, 0.2656, 0.8694], ["O", 0.3783, 0.2645, 0.4622], ["Ga", 0.489, 0.6075, 0.4032], ["O", 0.7623, 0.0155, 0.4876], ["O", 0.3426, 0.9724, 0.8215], ["O", 0.5145, 0.0515, 0.4357], ["Ti", 0.4286, 0.1037, 0.7506], ["O", 0.2882, 0.0708, 0.3352], ["Ti", 0.7757, 0.1879, 0.8722], ["Ti", 0.0571, 0.2165, 0.1628], ["O", 0.6429, 0.8712, 0.3376], ["N", 0.208, 0.4623, 0.4304]]}, "structure_after_r2scan": {"lattice_angstrom": [[12.044, -0.056, 0.003], [-0.056, 11.794, 0.018], [0.003, 0.018, 11.587]], "sites_fractional": [["O", 0.9983, 0.8366, 0.0844], ["Ga", 0.2127, 0.6062, 0.3595], ["Ti", 0.3966, 0.6067, 0.169], ["Ga", 0.0017, 0.8831, 0.6682], ["Ti", 0.3412, 0.3945, 0.7816], ["O", 0.7134, 0.0558, 0.8535], ["O", 0.2726, 0.6655, 0.1091], ["O", 0.8401, 0.4197, 0.9406], ["O", 0.9612, 0.0986, 0.3857], ["Ti", 0.7348, 0.5744, 0.5412], ["O", 0.4946, 0.3572, 0.0225], ["Ga", 0.6135, 0.0131, 0.5483], ["O", 0.8284, 0.2272, 0.4924], ["N", 0.2838, 0.9769, 0.0693], ["Ti", 0.8458, 0.3542, 0.0809], ["Ga", 0.124, 0.0658, 0.3476], ["O", 0.6604, 0.5712, 0.9425], ["Ga", 0.3949, 0.2388, 0.9805], ["N", 0.7036, 0.1185, 0.2638], ["Ti", 0.7429, 0.8428, 0.42], ["O", 0.7107, 0.2809, 0.7649], ["O", 0.8738, 0.8529, 0.3103], ["O", 0.0904, 0.0587, 0.181], ["O", 0.5, 0.4484, 0.799], ["O", 0.7583, 0.4644, 0.1516], ["O", 0.4638, 0.6184, 0.012], ["Ti", 0.7763, 0.5875, 0.0343], ["O", 0.0535, 0.383, 0.8282], ["Ti", 0.1699, 0.0639, 0.6465], ["N", 0.8972, 0.6295, 0.9285], ["O", 0.1009, 0.6071, 0.9418], ["O", 0.3553, 0.6587, 0.3324], ["Ti", 0.1325, 0.953, 0.05], ["O", 0.64, 0.8596, 0.5666], ["O", 0.9602, 0.8028, 0.7953], ["O", 0.9282, 0.1908, 0.8774], ["O", 0.1241, 0.2474, 0.303], ["O", 0.3247, 0.7344, 0.8634], ["Ga", 0.8028, 0.1145, 0.3787], ["Ti", 0.9684, 0.1555, 0.5339], ["O", 0.2972, 0.4948, 0.8834], ["O", 0.097, 0.0507, 0.9342], ["Ti", 0.3211, 0.4089, 0.5184], ["Ga", 0.6517, 0.4637, 0.2705], ["Ga", 0.0882, 0.3648, 0.4042], ["O", 0.742, 0.2304, 0.0221], ["Ga", 0.691, 0.9253, 0.9407], ["Ga", 0.5321, 0.4889, 0.9478], ["Ti", 0.5948, 0.3293, 0.6843], ["O", 0.9505, 0.408, 0.3463], ["O", 0.4538, 0.4592, 0.447], ["O", 0.0864, 0.6799, 0.3513], ["O", 0.3584, 0.2175, 0.1355], ["Ga", 0.4758, 0.7357, 0.9025], ["O", 0.6041, 0.2625, 0.5455], ["O", 0.453, 0.2586, 0.7197], ["Ga", 0.4485, 0.3404, 0.1804], ["Ga", 0.8346, 0.7092, 0.8051], ["O", 0.1592, 0.9063, 0.6908], ["O", 0.759, 0.6913, 0.4399], ["O", 0.1097, 0.9131, 0.3749], ["O", 0.3247, 0.0761, 0.6169], ["Ga", 0.3427, 0.0658, 0.1903], ["Ga", 0.2516, 0.6236, 0.9571], ["O", 0.7779, 0.7125, 0.1159], ["Ga", 0.526, 0.3155, 0.4236], ["Ga", 0.4196, 0.9783, 0.985], ["N", 0.7758, 0.9599, 0.0687], ["O", 0.2406, 0.3572, 0.6546], ["O", 0.1363, 0.1169, 0.5065], ["O", 0.9877, 0.4245, 0.0817], ["Ti", 0.8618, 0.3851, 0.4659], ["O", 0.369, 0.5081, 0.6416], ["Ti", 0.0092, 0.8075, 0.3886], ["O", 0.7573, 0.6698, 0.6754], ["Ga", 0.5078, 0.5672, 0.6652], ["Ga", 0.8528, 0.8473, 0.1466], ["N", 0.5693, 0.3286, 0.273], ["O", 0.5466, 0.0491, 0.6842], ["O", 0.3571, 0.4654, 0.1802], ["O", 0.1196, 0.254, 0.0346], ["O", 0.5265, 0.6971, 0.758], ["Ga", 0.0162, 0.7451, 0.951], ["O", 0.8631, 0.4984, 0.5724], ["Ga", 0.3709, 0.1076, 0.4644], ["Ga", 0.5871, 0.0148, 0.2803], ["O", 0.9608, 0.8128, 0.5366], ["Ga", 0.6443, 0.7767, 0.6948], ["N", 0.0176, 0.3117, 0.5469], ["Ga", 0.7727, 0.1067, 0.1238], ["O", 0.471, 0.1174, 0.92], ["O", 0.4842, 0.0131, 0.1667], ["O", 0.5595, 0.6472, 0.5321], ["O", 0.5322, 0.8735, 0.9534], ["Ga", 0.0932, 0.3357, 0.683], ["O", 0.9041, 0.2145, 0.1545], ["O", 0.1471, 0.8364, 0.9361], ["Ti", 0.9918, 0.4832, 0.9352], ["O", 0.1304, 0.1822, 0.7381], ["O", 0.5539, 0.5881, 0.2572], ["O", 0.9874, 0.0396, 0.6435], ["O", 0.6329, 0.4749, 0.634], ["Ti", 0.0764, 0.196, 0.8948], ["O", 0.7201, 0.8153, 0.8319], ["O", 0.7271, 0.4587, 0.4121], ["Ga", 0.2453, 0.8621, 0.8186], ["O", 0.2943, 0.2667, 0.8691], ["O", 0.3776, 0.263, 0.4608], ["Ga", 0.4888, 0.607, 0.4013], ["O", 0.7566, 0.0059, 0.4846], ["O", 0.3494, 0.9736, 0.825], ["O", 0.5121, 0.05, 0.4307], ["Ti", 0.4308, 0.104, 0.7525], ["O", 0.2853, 0.0669, 0.3377], ["Ti", 0.7741, 0.1889, 0.8714], ["Ti", 0.0567, 0.2107, 0.1671], ["O", 0.6364, 0.8696, 0.3228], ["N", 0.208, 0.4647, 0.4263]]}, "run_times": ["r²SCAN and HSE06 on the channel's crystal in our DFT code (8 atoms): 8 s on 16 vCPUs (Intel Xeon).", "melt, quench and vibrations of the glass with PET-MAD, 6 runs (118 atoms): 2,036 to 2,342 s each on 4 vCPUs (AMD EPYC).", "r²SCAN relaxation of the glass in our DFT code, 6 runs (118 atoms): 258 to 936 s each on 16 vCPUs (Intel Xeon).", "levels of the glass in our DFT code, once with HSE06 and twice with dielectric-dependent PBE0, 6 runs (118 atoms): 484 to 1,253 s each on 16 vCPUs (AMD EPYC, Intel Xeon).", "melt and quench of the insulator on the channel with PET-MAD, 10 runs (284 atoms): 978 to 1,568 s each on 16 vCPUs (AMD EPYC).", "r²SCAN relaxation of the stack in our DFT code, 10 runs (380 atoms): 224 to 611 s each on 16 vCPUs (Intel Xeon)."]}